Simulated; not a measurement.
{"series": "A free film of a compound in the phase monoclinic (P2₁/c) with (100) faces, 6 layers of cations thick, at its crystal's own lattice, with 3 × (H2O taken up) on each face of the cell", "what_changes": "the compound", "about": "These values are gathered from the members' own records, and the series may have further members that aren't given here. A pair of members is compared in the methods that have both. The methods disagree on it if two put it in opposite orders, each by more than any stated margin, and it's otherwise too close to tell if one is within that margin. Signs are counted likewise. A percentage is null where the mean size is within the margin. Agreement between methods doesn't show that they're right.", "quantities": [{"quantity": "the mean surface energy of its two faces, against free H2O at 0 K, in J/m²", "methods_and_checks": ["Single points, in VASP unless another code is named, on r²SCAN+rVV10 structures that the learned potential PET-MAD searched, at 0 K with static nuclei. One-shot HSE06 is HSE06's energy and levels on r²SCAN+rVV10's orbitals, without self-consistency. r²SCAN+rVV10's adsorption energies of water, with no vibrations, against 10 heats measured on oxides' powders: 39% off on average (our mark is 25%), and 10 are too large in size; the changes between them are 59% off (mark 50%), and 26 of 33 go the right way. This missed our marks. r²SCAN+rVV10's adsorption energies of water and ammonia, with no vibrations, against 6 from thermal desorption off single faces of TiO2 and MgO: 24% off on average (our mark is 25%), and 5 are too large in size; the changes between them are 40% off (mark 50%), and 6 of 6 go the right way. This met our marks. r²SCAN+rVV10's surface energies with water, against 7 measured on powders: 62% off on average (our mark is 25%), and 0 are too large in size; the changes between them are 92% off (mark 50%), and 13 of 17 go the right way. This missed our marks. A search with twice the effort, from another seed, found a lower form, by over 0.02 J/m², in 3 of 34 films with an ending or moved ions that keep their phase. The largest gain was 0.09 J/m², or 8% of their mean surface energy. The records give the forms so found, but a film with no such start may have missed as much."], "members": [{"member": "HfO2", "note": "It lies on another cut of the crystal than the one that breaks the fewest bonds, on which it ended higher or left its phase. Like films may lie on either cut, and a difference between them can be mainly due to that. The bare film that its change counts from lies on another cut of the crystal, so that change includes rearranging the film from one cut to the other. Some of its molecules are on no cation, and its levels depend on how those are turned, so they aren't compared.", "r²SCAN+rVV10": -0.507, "r²SCAN": -0.496, "PBEsol": -0.526, "LDA": -0.982, "one-shot HSE06": -0.317, "HSE06": -0.327}, {"member": "ZrO2", "note": "It lies on another cut of the crystal than the one that breaks the fewest bonds, on which it ended higher or left its phase. Like films may lie on either cut, and a difference between them can be mainly due to that. The bare film that its change counts from lies on another cut of the crystal, so that change includes rearranging the film from one cut to the other. Some of its molecules are on no cation, and its levels depend on how those are turned, so they aren't compared.", "r²SCAN+rVV10": -0.503, "r²SCAN": -0.486, "PBEsol": -0.508, "LDA": -0.953, "one-shot HSE06": -0.311, "HSE06": -0.32}, {"member": "Hf0.5Zr0.5O2", "note": "It lies on another cut of the crystal than the one that breaks the fewest bonds, on which it ended higher or left its phase. Like films may lie on either cut, and a difference between them can be mainly due to that. The bare film that its change counts from lies on another cut of the crystal, so that change includes rearranging the film from one cut to the other. Some of its molecules are on no cation, and its levels depend on how those are turned, so they aren't compared.", "r²SCAN+rVV10": -0.506, "r²SCAN": -0.492, "PBEsol": -0.518, "LDA": -0.968, "one-shot HSE06": -0.314, "HSE06": -0.322}], "agreement": {"margin": 0.02, "all methods": {"on_each_member's_sign": {"agree": 3, "disagree": 0}, "on_each_pair's_order": {"agree": 0, "disagree": 0, "too_close_to_tell": 3}}, "r²SCAN against r²SCAN+rVV10": {"on_each_member's_sign": {"agree": 3, "disagree": 0}, "on_each_pair's_order": {"agree": 0, "disagree": 0, "too_close_to_tell": 3}, "mean_difference": 0.014, "mean_absolute_difference_as_percent_of_the_mean_size": 2.8, "mean_absolute_difference_in_changes_between_members_as_percent_of_their_mean_size": null}, "PBEsol against r²SCAN+rVV10": {"on_each_member's_sign": {"agree": 3, "disagree": 0}, "on_each_pair's_order": {"agree": 0, "disagree": 0, "too_close_to_tell": 3}, "mean_difference": -0.012, "mean_absolute_difference_as_percent_of_the_mean_size": 2.4, "mean_absolute_difference_in_changes_between_members_as_percent_of_their_mean_size": null}, "LDA against r²SCAN+rVV10": {"on_each_member's_sign": {"agree": 3, "disagree": 0}, "on_each_pair's_order": {"agree": 0, "disagree": 0, "too_close_to_tell": 3}, "mean_difference": -0.462, "mean_absolute_difference_as_percent_of_the_mean_size": 91.5, "mean_absolute_difference_in_changes_between_members_as_percent_of_their_mean_size": null}, "one-shot HSE06 against r²SCAN+rVV10": {"on_each_member's_sign": {"agree": 3, "disagree": 0}, "on_each_pair's_order": {"agree": 0, "disagree": 0, "too_close_to_tell": 3}, "mean_difference": 0.191, "mean_absolute_difference_as_percent_of_the_mean_size": 37.9, "mean_absolute_difference_in_changes_between_members_as_percent_of_their_mean_size": null}, "HSE06 against r²SCAN+rVV10": {"on_each_member's_sign": {"agree": 3, "disagree": 0}, "on_each_pair's_order": {"agree": 0, "disagree": 0, "too_close_to_tell": 3}, "mean_difference": 0.182, "mean_absolute_difference_as_percent_of_the_mean_size": 36.1, "mean_absolute_difference_in_changes_between_members_as_percent_of_their_mean_size": null}}}, {"quantity": "the film's energy over the compound's usual crystal, against free H2O at 0 K, in meV per cation", "methods_and_checks": ["Single points, in VASP unless another code is named, on r²SCAN+rVV10 structures that the learned potential PET-MAD searched, at 0 K with static nuclei. One-shot HSE06 is HSE06's energy and levels on r²SCAN+rVV10's orbitals, without self-consistency. r²SCAN+rVV10's adsorption energies of water, with no vibrations, against 10 heats measured on oxides' powders: 39% off on average (our mark is 25%), and 10 are too large in size; the changes between them are 59% off (mark 50%), and 26 of 33 go the right way. This missed our marks. r²SCAN+rVV10's adsorption energies of water and ammonia, with no vibrations, against 6 from thermal desorption off single faces of TiO2 and MgO: 24% off on average (our mark is 25%), and 5 are too large in size; the changes between them are 40% off (mark 50%), and 6 of 6 go the right way. This met our marks. r²SCAN+rVV10's surface energies with water, against 7 measured on powders: 62% off on average (our mark is 25%), and 0 are too large in size; the changes between them are 92% off (mark 50%), and 13 of 17 go the right way. This missed our marks. A search with twice the effort, from another seed, found a lower form, by over 0.02 J/m², in 3 of 34 films with an ending or moved ions that keep their phase. The largest gain was 0.09 J/m², or 8% of their mean surface energy. The records give the forms so found, but a film with no such start may have missed as much."], "members": [{"member": "HfO2", "note": "It lies on another cut of the crystal than the one that breaks the fewest bonds, on which it ended higher or left its phase. Like films may lie on either cut, and a difference between them can be mainly due to that. The bare film that its change counts from lies on another cut of the crystal, so that change includes rearranging the film from one cut to the other. Some of its molecules are on no cation, and its levels depend on how those are turned, so they aren't compared.", "r²SCAN+rVV10": -143.4, "r²SCAN": -140.3, "PBEsol": -148.8, "LDA": -277.9, "one-shot HSE06": -89.8, "HSE06": -92.4}, {"member": "ZrO2", "note": "It lies on another cut of the crystal than the one that breaks the fewest bonds, on which it ended higher or left its phase. Like films may lie on either cut, and a difference between them can be mainly due to that. The bare film that its change counts from lies on another cut of the crystal, so that change includes rearranging the film from one cut to the other. Some of its molecules are on no cation, and its levels depend on how those are turned, so they aren't compared.", "r²SCAN+rVV10": -145.0, "r²SCAN": -140.1, "PBEsol": -146.5, "LDA": -274.6, "one-shot HSE06": -89.7, "HSE06": -92.1}, {"member": "Hf0.5Zr0.5O2", "note": "It lies on another cut of the crystal than the one that breaks the fewest bonds, on which it ended higher or left its phase. Like films may lie on either cut, and a difference between them can be mainly due to that. The bare film that its change counts from lies on another cut of the crystal, so that change includes rearranging the film from one cut to the other. Some of its molecules are on no cation, and its levels depend on how those are turned, so they aren't compared.", "r²SCAN+rVV10": -144.4, "r²SCAN": -140.4, "PBEsol": -147.8, "LDA": -276.4, "one-shot HSE06": -89.6, "HSE06": -92.0}], "agreement": {"margin": 3.0, "all methods": {"on_each_member's_sign": {"agree": 3, "disagree": 0}, "on_each_pair's_order": {"agree": 0, "disagree": 0, "too_close_to_tell": 3}}, "r²SCAN against r²SCAN+rVV10": {"on_each_member's_sign": {"agree": 3, "disagree": 0}, "on_each_pair's_order": {"agree": 0, "disagree": 0, "too_close_to_tell": 3}, "mean_difference": 4.0, "mean_absolute_difference_as_percent_of_the_mean_size": 2.8, "mean_absolute_difference_in_changes_between_members_as_percent_of_their_mean_size": null}, "PBEsol against r²SCAN+rVV10": {"on_each_member's_sign": {"agree": 3, "disagree": 0}, "on_each_pair's_order": {"agree": 0, "disagree": 0, "too_close_to_tell": 3}, "mean_difference": -3.43, "mean_absolute_difference_as_percent_of_the_mean_size": 2.4, "mean_absolute_difference_in_changes_between_members_as_percent_of_their_mean_size": null}, "LDA against r²SCAN+rVV10": {"on_each_member's_sign": {"agree": 3, "disagree": 0}, "on_each_pair's_order": {"agree": 0, "disagree": 0, "too_close_to_tell": 3}, "mean_difference": -132.0, "mean_absolute_difference_as_percent_of_the_mean_size": 91.5, "mean_absolute_difference_in_changes_between_members_as_percent_of_their_mean_size": null}, "one-shot HSE06 against r²SCAN+rVV10": {"on_each_member's_sign": {"agree": 3, "disagree": 0}, "on_each_pair's_order": {"agree": 0, "disagree": 0, "too_close_to_tell": 3}, "mean_difference": 54.6, "mean_absolute_difference_as_percent_of_the_mean_size": 37.8, "mean_absolute_difference_in_changes_between_members_as_percent_of_their_mean_size": null}, "HSE06 against r²SCAN+rVV10": {"on_each_member's_sign": {"agree": 3, "disagree": 0}, "on_each_pair's_order": {"agree": 0, "disagree": 0, "too_close_to_tell": 3}, "mean_difference": 52.1, "mean_absolute_difference_as_percent_of_the_mean_size": 36.1, "mean_absolute_difference_in_changes_between_members_as_percent_of_their_mean_size": null}}}, {"quantity": "the energy of the change from the bare film, against free H2O at 0 K, in eV for each (H2O taken up)", "methods_and_checks": ["Single points, in VASP unless another code is named, on r²SCAN+rVV10 structures that the learned potential PET-MAD searched, at 0 K with static nuclei. One-shot HSE06 is HSE06's energy and levels on r²SCAN+rVV10's orbitals, without self-consistency. r²SCAN+rVV10's adsorption energies of water, with no vibrations, against 10 heats measured on oxides' powders: 39% off on average (our mark is 25%), and 10 are too large in size; the changes between them are 59% off (mark 50%), and 26 of 33 go the right way. This missed our marks. r²SCAN+rVV10's adsorption energies of water and ammonia, with no vibrations, against 6 from thermal desorption off single faces of TiO2 and MgO: 24% off on average (our mark is 25%), and 5 are too large in size; the changes between them are 40% off (mark 50%), and 6 of 6 go the right way. This met our marks. r²SCAN+rVV10's surface energies with water, against 7 measured on powders: 62% off on average (our mark is 25%), and 0 are too large in size; the changes between them are 92% off (mark 50%), and 13 of 17 go the right way. This missed our marks. A search with twice the effort, from another seed, found a lower form, by over 0.02 J/m², in 3 of 34 films with an ending or moved ions that keep their phase. The largest gain was 0.09 J/m², or 8% of their mean surface energy. The records give the forms so found, but a film with no such start may have missed as much."], "members": [{"member": "HfO2", "note": "It lies on another cut of the crystal than the one that breaks the fewest bonds, on which it ended higher or left its phase. Like films may lie on either cut, and a difference between them can be mainly due to that. The bare film that its change counts from lies on another cut of the crystal, so that change includes rearranging the film from one cut to the other. Some of its molecules are on no cation, and its levels depend on how those are turned, so they aren't compared.", "r²SCAN+rVV10": -1.533, "r²SCAN": -1.393, "PBEsol": -1.325, "LDA": -1.707, "one-shot HSE06": -1.213, "HSE06": -1.216}, {"member": "ZrO2", "note": "It lies on another cut of the crystal than the one that breaks the fewest bonds, on which it ended higher or left its phase. Like films may lie on either cut, and a difference between them can be mainly due to that. The bare film that its change counts from lies on another cut of the crystal, so that change includes rearranging the film from one cut to the other. Some of its molecules are on no cation, and its levels depend on how those are turned, so they aren't compared.", "r²SCAN+rVV10": -1.414, "r²SCAN": -1.277, "PBEsol": -1.213, "LDA": -1.597, "one-shot HSE06": -1.116, "HSE06": -1.12}, {"member": "Hf0.5Zr0.5O2", "note": "It lies on another cut of the crystal than the one that breaks the fewest bonds, on which it ended higher or left its phase. Like films may lie on either cut, and a difference between them can be mainly due to that. The bare film that its change counts from lies on another cut of the crystal, so that change includes rearranging the film from one cut to the other. Some of its molecules are on no cation, and its levels depend on how those are turned, so they aren't compared.", "r²SCAN+rVV10": -1.467, "r²SCAN": -1.329, "PBEsol": -1.264, "LDA": -1.647, "one-shot HSE06": -1.16, "HSE06": -1.163}], "agreement": {"margin": 0.03, "all methods": {"on_each_member's_sign": {"agree": 3, "disagree": 0}, "on_each_pair's_order": {"agree": 3, "disagree": 0}}, "r²SCAN against r²SCAN+rVV10": {"on_each_member's_sign": {"agree": 3, "disagree": 0}, "on_each_pair's_order": {"agree": 3, "disagree": 0}, "mean_difference": 0.138, "mean_absolute_difference_as_percent_of_the_mean_size": 9.4, "mean_absolute_difference_in_changes_between_members_as_percent_of_their_mean_size": 2.5}, "PBEsol against r²SCAN+rVV10": {"on_each_member's_sign": {"agree": 3, "disagree": 0}, "on_each_pair's_order": {"agree": 3, "disagree": 0}, "mean_difference": 0.204, "mean_absolute_difference_as_percent_of_the_mean_size": 13.9, "mean_absolute_difference_in_changes_between_members_as_percent_of_their_mean_size": 5.9}, "LDA against r²SCAN+rVV10": {"on_each_member's_sign": {"agree": 3, "disagree": 0}, "on_each_pair's_order": {"agree": 3, "disagree": 0}, "mean_difference": -0.179, "mean_absolute_difference_as_percent_of_the_mean_size": 12.2, "mean_absolute_difference_in_changes_between_members_as_percent_of_their_mean_size": 7.6}, "one-shot HSE06 against r²SCAN+rVV10": {"on_each_member's_sign": {"agree": 3, "disagree": 0}, "on_each_pair's_order": {"agree": 3, "disagree": 0}, "mean_difference": 0.308, "mean_absolute_difference_as_percent_of_the_mean_size": 21.0, "mean_absolute_difference_in_changes_between_members_as_percent_of_their_mean_size": 18.5}, "HSE06 against r²SCAN+rVV10": {"on_each_member's_sign": {"agree": 3, "disagree": 0}, "on_each_pair's_order": {"agree": 3, "disagree": 0}, "mean_difference": 0.305, "mean_absolute_difference_as_percent_of_the_mean_size": 20.7, "mean_absolute_difference_in_changes_between_members_as_percent_of_their_mean_size": 19.3}}}, {"quantity": "the mean surface stress, in N/m", "methods_and_checks": ["Single points, in VASP unless another code is named, on r²SCAN+rVV10 structures that the learned potential PET-MAD searched, at 0 K with static nuclei. One-shot HSE06 is HSE06's energy and levels on r²SCAN+rVV10's orbitals, without self-consistency. It hasn't been checked against measurements. A search with twice the effort, from another seed, found a lower form, by over 0.02 J/m², in 3 of 34 films with an ending or moved ions that keep their phase. The largest gain was 0.09 J/m², or 8% of their mean surface energy. The records give the forms so found, but a film with no such start may have missed as much."], "members": [{"member": "HfO2", "note": "It lies on another cut of the crystal than the one that breaks the fewest bonds, on which it ended higher or left its phase. Like films may lie on either cut, and a difference between them can be mainly due to that. The bare film that its change counts from lies on another cut of the crystal, so that change includes rearranging the film from one cut to the other. Some of its molecules are on no cation, and its levels depend on how those are turned, so they aren't compared.", "r²SCAN+rVV10": -1.18}, {"member": "ZrO2", "note": "It lies on another cut of the crystal than the one that breaks the fewest bonds, on which it ended higher or left its phase. Like films may lie on either cut, and a difference between them can be mainly due to that. The bare film that its change counts from lies on another cut of the crystal, so that change includes rearranging the film from one cut to the other. Some of its molecules are on no cation, and its levels depend on how those are turned, so they aren't compared.", "r²SCAN+rVV10": -1.0}, {"member": "Hf0.5Zr0.5O2", "note": "It lies on another cut of the crystal than the one that breaks the fewest bonds, on which it ended higher or left its phase. Like films may lie on either cut, and a difference between them can be mainly due to that. The bare film that its change counts from lies on another cut of the crystal, so that change includes rearranging the film from one cut to the other. Some of its molecules are on no cation, and its levels depend on how those are turned, so they aren't compared.", "r²SCAN+rVV10": -1.1}]}]}